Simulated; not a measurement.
{"formula": "SrNiTi(PO4)3", "space_group": "R3", "property": "band gap", "method": {"name": "HSE06, without phonons or spin–orbit coupling", "program": "dft", "known_error": "In our tests on 44 magnetic insulators of 3d metals, HSE06 missed the measured gap, mostly an edge of absorption, by 0.7 eV on average, and was usually too wide."}, "notes": ["HSE06's band edges were sought on its k-mesh, at points where the ground state's bands lie at or near their edges, and where its own levels pointed to a narrower gap. So a place that symmetry doesn't fix is usually taken from those bands, and is only rough.", "HSE06 can hold up moments and open a false gap in a compound that is really a metal, as many with one d electron or a mixed valence are.", "Coordinates of k are in the reciprocal axes of the conventional cell.", "The remaining notes are on the crystal's structure and ground state.", "r²SCAN+U can choose the wrong magnetic order, or give one to a crystal that really has none."], "values": {"band_gap_eV": 1.1, "gap_type": "direct", "valence_top_at": "near k = (0.38, 0.09, 0.63)", "conduction_bottom_at": "near k = (0.38, 0.09, 0.63)", "least_direct_gap_eV": 1.1, "sizes_of_the_largest_moments_within_atomic_spheres_μB": {"Ni": 1.69}}, "structure": {"cell": {"a": 8.283, "c": 22.64}, "sites": [["Sr", "3a", 0, 0, 0], ["Sr", "3a", 0, 0, 0.4995], ["Ni", "3a", 0, 0, 0.1444], ["Ni", "3a", 0, 0, 0.6487], ["Ti", "3a", 0, 0, 0.346], ["Ti", "3a", 0, 0, 0.8505], ["P", "9b", 0.0065, 0.2933, 0.2475], ["P", "9b", 0.051, 0.6678, 0.4122], ["O", "9b", 0.0163, 0.8212, 0.0852], ["O", "9b", 0.0313, 0.2194, 0.1896], ["O", "9b", 0.0752, 0.8563, 0.694], ["O", "9b", 0.0773, 0.8641, 0.4014], ["O", "9b", 0.1541, 0.6871, 0.4708], ["O", "9b", 0.1626, 0.4731, 0.5753], ["O", "9b", 0.1805, 0.4503, 0.966], ["O", "9b", 0.202, 0.4619, 0.2598]], "relaxed_in": "r²SCAN+U (U = 2.4 eV on Ni and 1.4 eV on Ti)", "starting_structure": "a guess, made by putting other elements into a known structure and scaling its cell"}, "ground_state": {"method": "r²SCAN+U", "program": "dft", "energy_above_hull_meV_per_atom": 66, "band_gap_eV": 0.54, "magnetic_order": "ferromagnetic"}, "notes_on_the_results": {"notes": ["Both edges belong to the majority spin.", "The conduction bands are as low at the zone-boundary point k = (0.5, 0, 0.5), to within 0.01 eV.", "The remaining notes are on the crystal's structure and ground state.", "The crystal's relaxation began in space group R3c with 36 atoms in the primitive cell, and didn't keep that symmetry."]}, "run_times": {"this_property": ["HSE06 single point with band energies (36 atoms, 3×3×3 k-mesh, bands at 13 k-points, spin-polarised): 3.5 min on 32 vCPUs (AMD EPYC)."]}}